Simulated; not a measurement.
{"formula": "ZnSiO3", "space_group": "Ibam", "property": "spin–orbit splittings at the band edges", "method": {"name": "r²SCAN with spin–orbit coupling", "program": "dft", "known_error": "In our tests on 11 semiconductors with no atom heavier than tellurium, r²SCAN's split-off energies were typically 5% under the measured ones (in Carrier and Wei, arXiv:cond-mat/0403409), while its gaps are usually too narrow, and its spin splittings have had only one test against measurement (Sakano et al., arXiv:1205.3005)."}, "notes": ["The bands, and so the gap, were made self-consistent with spin–orbit coupling, with no atom moved.", "The crystal has an inversion, which with time reversal keeps every level twofold, so no band's spins are split.", "Coordinates of k are in the reciprocal axes of the conventional cell.", "The remaining notes are on the crystal's structure and ground state.", "The gap in r²SCAN is typically 20 to 30% too narrow, by our tests."], "structure": {"cell": {"a": 9.385, "b": 9.628, "c": 5.469}, "sites": [["Zn", "8g", 0, 0.1887, 0.25], ["Si", "8j", 0.2085, 0.4179, 0], ["O", "8f", 0.3345, 0, 0.25], ["O", "8j", 0.1189, 0.2742, 0], ["O", "8j", 0.12, 0.8962, 0]], "relaxed_in": "r²SCAN", "starting_structure": "a calculated one from the Materials Project"}, "values": {"r²SCAN_gap_without_the_coupling_eV": 4.34, "r²SCAN_gap_with_the_coupling_eV": 4.33, "valence_top_at": "near k = (0.71, 0, 0)", "conduction_bottom_at": "Γ", "valence_spin_splitting_meV": 0, "valence_spin_splitting_coefficient_α_eV_Å": 0, "conduction_spin_splitting_meV": 0, "conduction_spin_splitting_coefficient_α_eV_Å": 0}, "ground_state": {"method": "r²SCAN", "program": "dft", "energy_above_hull_meV_per_atom": 39, "magnetic_order": "none"}, "notes_on_the_results": {"notes": ["Without the coupling, neither edge is a threefold level that lies clear of the other bands, so no split-off energy is given.", "The remaining notes are on the crystal's structure and ground state.", "Another structure of this formula, a measured one (COD 2106565) in space group C2/c, lies 11 meV per atom below the crystal."]}, "run_times": {"this_property": ["r²SCAN+SOC single point with band energies (20 atoms, 45 k-points, with a search for the band edges over many further k-points): 13 s on 16 vCPUs (AMD EPYC)."]}}